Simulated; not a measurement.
{"material": "amorphous Ge₁₇Sb₈Te₇₅", "nominal_atomic_percent": {"Ge": 17.0, "Sb": 8.0, "Te": 75.0}, "how_its_cells_were_made": "A learned potential (a NEP) cooled 6 melts of about 100 atoms (starting temperature 1200 K) at 0.7 K/ps, under 0.3 GPa, and another, PET-MAD, annealed them. VASP, in r²SCAN+rVV10 without spin, then relaxed each glass's atoms and volume at 0 K. The melts were cooled under a load, which was chosen to bring six trial glasses near their measured densities. So fast a quench leaves more disorder than a real glass has, and the composition may really crystallise or unmix.", "cell": "Number 4 of 6. One cell's values scatter about the glass's.", "atoms_in_the_cell": {"Ge": 17, "Sb": 8, "Te": 75}, "structure": {"method": "A learned potential's quench, last relaxed in r²SCAN+rVV10 by our DFT code.", "cubic_cell_side_angstrom": 15.227, "positions_angstrom": {"Ge": [[10.97, 9.0, 10.45], [6.58, 11.78, 4.08], [14.87, 3.87, 8.02], [7.0, 6.29, 3.76], [8.0, 1.78, 8.68], [6.6, 2.89, 2.43], [1.88, 12.64, 7.84], [8.59, 6.03, 15.11], [7.37, 2.5, 13.9], [14.29, 3.12, 11.35], [15.04, 5.75, 1.2], [2.71, 8.75, 7.38], [14.62, 8.52, 3.86], [13.37, 6.75, 9.53], [7.47, 14.07, 6.26], [6.88, 0.26, 14.9], [13.34, 12.95, 8.06]], "Sb": [[4.22, 0.84, 7.89], [8.88, 10.45, 7.12], [10.48, 13.01, 10.18], [2.0, 2.97, 0.0], [1.08, 10.5, 4.51], [12.06, 6.45, 13.14], [12.69, 2.87, 15.11], [15.02, 0.01, 13.37]], "Te": [[4.88, 12.62, 13.29], [12.04, 14.67, 2.4], [5.73, 5.84, 12.27], [6.87, 8.19, 0.43], [14.59, 8.29, 1.23], [8.66, 5.48, 7.05], [1.52, 1.78, 12.11], [13.23, 13.64, 10.67], [7.54, 12.59, 8.47], [11.05, 14.65, 7.3], [10.15, 10.99, 12.18], [2.04, 10.37, 1.82], [4.21, 10.01, 10.5], [10.61, 1.43, 1.17], [14.27, 12.48, 4.46], [7.29, 10.43, 11.13], [5.12, 13.71, 5.1], [7.32, 0.4, 2.22], [9.46, 7.7, 13.13], [15.13, 5.05, 13.9], [4.47, 3.0, 3.95], [3.47, 1.23, 2.02], [5.1, 6.84, 1.97], [0.49, 6.49, 5.13], [11.81, 4.9, 10.81], [3.85, 11.09, 7.03], [2.0, 4.84, 2.19], [3.0, 5.29, 12.84], [7.99, 8.57, 9.2], [0.39, 10.93, 13.68], [2.45, 7.8, 13.92], [12.02, 12.87, 0.18], [2.12, 12.7, 12.52], [0.59, 14.18, 6.16], [10.77, 9.36, 0.46], [0.3, 11.1, 9.27], [14.04, 1.69, 9.05], [5.96, 11.67, 1.53], [8.62, 4.29, 3.27], [9.0, 12.79, 4.56], [11.23, 3.23, 5.96], [14.67, 12.04, 0.82], [12.16, 8.55, 4.68], [8.17, 13.45, 14.02], [9.18, 15.02, 11.84], [6.04, 5.78, 6.13], [10.47, 6.87, 1.72], [5.9, 3.03, 11.73], [13.45, 8.52, 11.79], [3.5, 12.72, 2.02], [10.53, 1.33, 9.27], [11.66, 10.59, 8.29], [6.31, 9.49, 5.39], [14.96, 2.83, 3.93], [2.49, 14.49, 9.55], [3.41, 3.39, 8.73], [0.07, 8.93, 7.51], [5.87, 4.01, 0.18], [3.93, 7.53, 9.33], [6.21, 0.24, 9.85], [13.15, 4.61, 2.69], [7.61, 4.27, 9.44], [8.52, 8.39, 3.84], [7.72, 1.46, 6.12], [11.6, 10.62, 2.94], [12.94, 5.28, 6.79], [12.99, 1.21, 5.21], [14.96, 1.25, 0.79], [0.53, 5.47, 9.87], [9.68, 3.68, 13.84], [4.37, 15.2, 14.23], [1.72, 3.42, 6.44], [3.05, 7.61, 5.03], [12.54, 1.29, 12.71], [4.83, 8.94, 13.1]]}}, "density": {"method": "The volume that VASP's r²SCAN+rVV10 gave after the learned potential's quench.", "known_error": "It was about 4% under the measured density in 32 chalcogenide glasses and films.", "g_per_cm3": 5.54}, "thermal_conductivity": {"method": "Calculated by the harmonic theory of Allen and Feldman, in r²SCAN+rVV10 without spin, by our plane-wave PAW DFT code. That relaxed the cell's atoms again at its volume, to 0.003 eV/Å, and found its force constants by perturbation theory, at 300 eV and Γ. They were interpolated to 4×4×4 wavevectors. The long-ranged forces of the Born charges are left out in this cell, where the filled and empty levels at that k-point, which may be a defect's, lie within 0.5 eV, and the levels there are smeared by 0.05 eV. A mode's diffusivity sums its couplings to the others by the heat flux, and we gave that sum's delta function a Gaussian's standard deviation of 0.26 meV, which is four spacings of the lower half of the modes. The modes have Bose–Einstein statistics, and the structure is frozen at every temperature. Anharmonicity, the long free paths of sound waves, any electrons' heat and a film's interfaces are left out.", "known_error": "It usually reads low, and it failed its check on changes. For about 35 chalcogenide glasses and films at room temperature, it gave a median of about 0.75 of the measured value, and 0.6 to 1.15 for eight in ten. Most bulk selenides read about 0.7, as did Ge₂Sb₂Te₅, the best-measured film, while one laboratory's films and two Te-rich glasses mostly read high. It followed the changes among bulk Ge–Ga–Se glasses, but among like tellurides it did worse than assuming none. Other temperatures are unchecked, and many such glasses soften or crystallise below 600 K.", "at_300_k_w_per_m_k": 0.124, "along_x_y_and_z_at_300_k_w_per_m_k": [0.121, 0.127, 0.125], "by_temperature_w_per_m_k": {"100 K": 0.118, "150 K": 0.122, "200 K": 0.123, "250 K": 0.124, "300 K": 0.124, "400 K": 0.124, "500 K": 0.125, "600 K": 0.125}}, "run_times": ["r²SCAN+rVV10 relaxation, perturbation theory and Allen–Feldman sums in our DFT code (100 atoms): 3,169 s on 16 vCPUs (AMD EPYC)."]}